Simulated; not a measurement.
{"formula": "LiTaO3", "space_group": "Cmcm", "property": "relaxed structure and formation energy", "method": {"name": "r²SCAN", "program": "dft", "known_error": "On oxides and halides in our tests, it missed measured formation enthalpies by 0.07 eV per atom and volumes by 1% on average. Its competing phases and elements may have used any of our builds. Put on one zero, their energies agreed within 0.13 meV per atom in nine of ten, but about one magnetic run in fifty ended in another state."}, "notes": ["A learned potential took the relaxation's first steps, and DFT finished it. No distortion of lower symmetry was looked for, except any that an order of spins or orbitals brings, so the crystal may be unstable against one.", "The values with spin–orbit coupling rest on a further run, with no atom moved. All the others leave it out.", "The hull is built from a list of measured and predicted phases of these elements, in the same method. Most of those were relaxed by a learned potential and then loosely by DFT, which in a few left the potential's cell as it was.", "In our tests the cohesive energies of 22 transition metals missed by 0.4 eV per atom on average, and a compound carries its elements' errors in proportion.", "A label such as Li1 counts that element's sites, in the structure's order.", "The formation energy is relative to bcc Li, bcc Ta and O₂ molecules.", "In a wide-gap oxide of Ti, V, Nb, Ta, Mo or W, the gap in r²SCAN is typically 0 to 15% below the measured edge of absorption, by our tests."], "structure": {"cell": {"a": 7.47, "b": 7.589, "c": 7.639}, "sites": [["Li", "4c", 0, 0.0142, 0.25], ["Li", "4c", 0, 0.4582, 0.25], ["Ta", "8d", 0.25, 0.25, 0], ["O", "8e", 0.3195, 0, 0], ["O", "8f", 0, 0.1841, 0.5613], ["O", "8g", 0.1832, 0.2344, 0.25]], "relaxed_in": "r²SCAN", "before_relaxation": {"source": "a guess, made by putting other elements into another crystal's structure, and relaxing or resizing it with learned potentials", "space_group": "Cmcm", "cell": {"a": 7.462, "b": 7.584, "c": 7.637}, "sites": [["Li", "4c", 0, 0.0147, 0.25], ["Li", "4c", 0, 0.4565, 0.25], ["Ta", "8d", 0.25, 0.25, 0], ["O", "8e", 0.3199, 0, 0], ["O", "8f", 0, 0.1832, 0.562], ["O", "8g", 0.1827, 0.2332, 0.25]]}}, "values": {"formation_energy_eV_per_atom": -2.895, "energy_above_hull_meV_per_atom": 51, "cohesive_energy_eV_per_atom": 6.51, "band_gap_eV": 3.18, "gap_is_direct": false, "least_direct_gap_eV": 3.21, "density_g_per_cm3": 7.24, "volume_Å3_per_atom": 10.83, "magnetic_order": "none", "formation_energy_with_spin_orbit_eV_per_atom": -2.892, "band_gap_with_spin_orbit_eV": 3.13, "least_direct_gap_with_spin_orbit_eV": 3.17, "dimensions_of_bonding": 3, "is_polar": false, "nearest_neighbours_Å": {"Ta–O": 1.97, "Li–O": 2.08}, "neighbours": {"Li1": "6 O (2 at 2.08, 2 at 2.16 and 2 at 2.71 Å) [4 more O at 3.06 Å]", "Li2": "6 O (2 at 2.18 and 4 at 2.36 Å)", "Ta": "6 O (2 at 1.97, 2 at 1.98 and 2 at 1.99 Å) [TaO₆ octahedron]", "O1": "2 Ta at 1.97 Å (149° apart) and 2 Li at 2.36 Å", "O2": "2 Ta at 1.99 Å and 2 Li at 2.08 and 2.71 Å", "O3": "2 Ta at 1.98 Å and 2 Li at 2.16 and 2.18 Å"}, "shortest_distances_of_other_pairs_Å": {"Li–Ta": 3.1, "Li–Li": 3.37, "Ta–Ta": 3.73}, "lowest_mixture_of_other_formulas": [{"formula": "LiTa3O8", "space_group": "C2/c", "share_of_atoms": 0.6, "formation_energy_eV_per_atom": -3.04, "structure_is_from": "the Materials Project"}, {"formula": "Li3TaO4", "space_group": "C2/c", "share_of_atoms": 0.4, "formation_energy_eV_per_atom": -2.71, "structure_is_from": "the Materials Project"}], "energy_above_that_mixture_meV_per_atom": 13}, "measured": ["Measured on LiTaO3 (R3c): band gap 4.64 eV (optical absorption edge).", "Measured on LiTaO3 (R3c): band gap 4.71 eV (UV absorption edge).", "Measured on LiTaO3 (R3c): band gap 4.53 eV (powder, diffuse reflectance).", "Measured on LiTaO3 (trigonal, R3c): density 7.45 g/cm³ (single crystal, 298 K).", "Measured on LiTaO3 (trigonal (3m), R3c): density 7.46 g/cm³ (single crystal).", "Measured on LiTaO3 (rhombohedral, R3c): formation enthalpy -1416 kJ/mol (powder, 298 K, oxide melt solution calorimetry with thermochemical cycle).", "Measured on LiTaO3 (hexagonal, R3c): formation enthalpy -1419.2 kJ/mol, or -2.9418 eV/atom (298 K).", "Measured on LiTaO3 (hexagonal, R3c): formation enthalpy -1419.2 kJ/mol (298 K).", "Measured on LiTaO3 (R3c): smallest direct gap 4.9 eV (298 K).", "Measured on LiTaO3 (R3c): volume 10.57 Å³/atom (293 K, diffraction).", "Measured on LiTaO3 (R3c): volume 10.56 Å³/atom (diffraction)."], "notes_on_the_results": {"notes": ["Through its 6 O, each Li shares edges with 3 Li and 4 Ta, and corners with 4 Ta. Through its 6 O, Ta shares edges with 4 Li, and corners with 4 Li and 6 Ta (Ta–O–Ta 140 to 150°).", "The crystal lies 51 meV per atom above another structure of this formula, a measured one (COD 2101846) in space group R3c. That structure has a formation energy of −2.946 eV per atom and 10.5 Å³ per atom, and is listed with 10 atoms in its primitive cell. On its own mesh of k-points, that structure's gap is 4.4 eV in r²SCAN.", "The relaxed crystal is itself among the listed phases, one built by analogy with a form of NaTaO₃.", "No moments survive from a start with parallel spins.", "The band gap is indirect, from a point near k = (0.25, 0, 0) to Γ. At their nearest, the two edges' k-points lie 0.21 Å⁻¹ apart. The least direct gap lies at a point near k = (0.21, 0, 0). Here k is in the reciprocal axes of the conventional cell."]}, "run_times": {"relaxation_and_ground_state": ["The learned potential PET-MAD, first guess at the structure, which DFT may not use (20 atoms): 12 s on 4 vCPUs (AMD EPYC).", "r²SCAN single point, 3 runs (20 atoms): from 6 s (32 k-points) to 16 s (192 k-points) on 4 vCPUs (AMD EPYC), summing to 35 s.", "r²SCAN relaxation (20 atoms, 36 k-points, 5 steps): 13 s on 4 vCPUs (AMD EPYC).", "r²SCAN single point with band energies (20 atoms, 36 k-points, bands at 55 k-points): 7 s on 16 vCPUs (AMD EPYC).", "r²SCAN single point with band energies (20 atoms, 36 k-points, bands at 19 k-points): 11 s on 4 vCPUs (AMD EPYC).", "r²SCAN+SOC single point with band energies (20 atoms, 32 k-points, bands at 12 k-points): 11 s on 16 vCPUs (AMD EPYC).", "Together these used 9.5 vCPU-minutes."]}}